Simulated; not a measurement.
{"formula": "CaYb(CN2)Br2", "space_group": "Cm", "property": "effective masses", "method": {"name": "r²SCAN without spin–orbit coupling or phonons, as the bare bands' conductivity masses, averaged over each edge's carriers at 300 K", "program": "The DFT code and BoltzTraP2 26.3.1"}, "notes": ["A carrier's mass is the harmonic mean over directions.", "The distance to the next band is the least at one k-point, among the states within 0.1 eV of the edge.", "Spin–orbit coupling on its heavy atoms can change the masses markedly.", "Values are capped at 50 mₑ. A heavier mass is only rough, and the interpolation's noise can make it far too light.", "r²SCAN puts ytterbium's filled 4f states too high, so the holes here may be theirs where a real crystal's aren't.", "Coordinates of k are in the reciprocal axes of the conventional cell.", "The remaining notes are on the crystal's structure and ground state.", "r²SCAN binds trivalent Yb too weakly, by about 0.6 eV for each Yb atom beyond its usual error, and divalent YbCl₂ by 0.4, in our tests against measurement.", "r²SCAN puts ytterbium's filled 4f states too high, so the real gap may be much wider than r²SCAN's.", "With spin–orbit coupling a gap in r²SCAN is usually too narrow, so it needn't be nearer the real one than the gap without."], "caution": "Some of these results are doubtful; see the notes after them.", "structure": {"cell": {"a": 9.566, "b": 4.043, "c": 7.303, "beta": 97.69}, "sites": [["Ca", "2a", 0, 0, 0], ["Yb", "2a", 0.3706, 0, 0.5783], ["C", "2a", 0.6852, 0, 0.7886], ["N", "2a", 0.5671, 0, 0.8374], ["N", "2a", 0.8034, 0, 0.7393], ["Br", "2a", 0.0601, 0, 0.4415], ["Br", "2a", 0.3125, 0, 0.1415]], "relaxed_in": "r²SCAN", "starting_structure": "a calculated one from the Open Quantum Materials Database"}, "values": {"electron_mass_mₑ": 1.4, "electron_masses_by_direction_mₑ": {"along a": 1.1, "along b": 1.2, "normal to the ab plane": 2.4}, "electron_density_of_states_mass_mₑ": 2.6, "effective_density_of_conduction_states_at_300_K_per_cm3": 1e+20, "conduction_bottom_at": "Γ", "distance_to_the_next_conduction_band_eV": 0.2, "hole_mass_mₑ": "over 50", "hole_masses_by_direction_mₑ": {"along a": "over 50", "along b": "over 50", "normal to the ab plane": "over 50"}, "hole_density_of_states_mass_mₑ": 45, "effective_density_of_valence_states_at_300_K_per_cm3": 7.6e+21, "valence_top_at": "zone-boundary point k = (1, 0, 0)", "distance_to_the_next_valence_band_eV": 0.0}, "ground_state": {"method": "r²SCAN", "program": "dft", "energy_above_hull_meV_per_atom": 6, "magnetic_order": "none"}, "notes_on_the_results": {"notes": ["Holes, whose edge lies at the zone-boundary point k = (1, 0, 0): 65 mₑ along a, 110 along b and 970 normal to the ab plane, with a harmonic mean of 120. Their density-of-states mass, with all bands and valleys, is 45.2 mₑ. At the edge's own wavevector, the next band lies 0.04 eV lower. Among the states within 0.1 eV of the edge, that vertical distance falls to zero.", "HSE06 puts the valence top at zone-boundary point k = (1, 0, −0.5), so the holes' masses may differ from these.", "The gap of these bands, 1.11 eV, is well under HSE06's, 3.08, so their edges may be other states than the real ones, or have other shapes."], "on_the_method": {"known_error": "We have no test on bands as narrow as its holes', whose masses depend strongly on the functional, and whose real carriers often hop as small polarons."}}, "run_times": {"this_property": ["r²SCAN single point with band energies, 2 runs (7 atoms, 72 k-points): 10 s (bands at 1 k-point) and 30 s (bands at 113 k-points) on 4 vCPUs (Intel Xeon).", "r²SCAN single point with band energies, 4 runs (7 atoms, 72 k-points): from 9 s (bands at 266 k-points) to 15 s (bands at 320 k-points) on 16 vCPUs (Intel Xeon), summing to 48 s.", "BoltzTraP2, band interpolation and Boltzmann transport (7 atoms, 9 bands, 641 irreducible k-points): 11 s on 4 vCPUs (AMD EPYC).", "Together these used 16 vCPU-minutes."]}}